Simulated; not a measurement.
{"formula": "V2OF5", "space_group": "P1", "property": "quasiparticle band gap", "method": {"name": "G₀W₀ from r²SCAN, without phonons or spin–orbit coupling, but for the values that name the coupling", "program": "VASP 6.6.1", "known_error": "In our tests on 16 magnetic insulators of 3d metals, G₀W₀ from r²SCAN missed the measured gap, mostly an optical one, by 0.35 eV on average and by 1.1 at worst, and was usually too narrow. Our tests of G₀W₀ on magnets broadened the response by 0.4 eV, and not by 0.1 as here, and didn't use VASP's spectral method."}, "notes": ["The d orbitals of V are filled as in the ground state, but neither r²SCAN nor G₀W₀ has a U.", "The least direct gap is taken within one spin.", "VASP gives the quasiparticle levels, in the ground state's magnetic order, and our own scripts extrapolate them in k-points and basis and interpolate them between k-points.", "Coordinates of k are in the reciprocal axes of the conventional cell.", "The remaining notes are on the crystal's structure and ground state.", "r²SCAN+U can choose the wrong magnetic order, or give one to a crystal that really has none."], "caution": "Some of these results are doubtful; see the notes after them.", "structure": {"cell": {"a": 5.074, "b": 5.117, "c": 5.288, "alpha": 90.78, "beta": 118.18, "gamma": 119.25}, "sites": [["V", "1a", 0, 0, 0], ["V", "1a", 0.0074, 0.4849, 0.4764], ["O", "1a", 0.0715, 0.3343, 0.2515], ["F", "1a", 0.1135, 0.2533, 0.7576], ["F", "1a", 0.4945, 0.1392, 0.2604], ["F", "1a", 0.4975, 0.8523, 0.7411], ["F", "1a", 0.8842, 0.7421, 0.2429], ["F", "1a", 0.9048, 0.6435, 0.7401]], "relaxed_in": "r²SCAN+U (U = 1 eV on V)", "starting_structure": "a calculated one from the Materials Project"}, "values": {"band_gap_eV": 1.73, "gap_type": "indirect, but nearly direct", "valence_top_at": "near k = (−0.38, 0.38, 0.33)", "conduction_bottom_at": "near k = (0, 0.29, −0.25)", "least_direct_gap_eV": 1.8, "least_direct_gap_at": "zone-boundary point k = (0, 0.5, −0.5)", "numerical_error_eV": 0.1, "band_gap_with_spin_orbit_eV": 1.73, "band_gap_in_r²SCAN_eV": 0.74, "distance_between_the_two_spins'_valence_tops_eV": 3.71, "distance_between_the_two_spins'_conduction_bottoms_eV": 0.93, "quasiparticle_weight_at_valence_top": 0.57, "quasiparticle_weight_at_conduction_bottom": 0.52}, "ground_state": {"method": "r²SCAN+U", "program": "our DFT code", "energy_above_hull_meV_per_atom": 2, "band_gap_eV": 1.34, "magnetic_order": "ferromagnetic"}, "notes_on_the_results": {"notes": ["Both edges belong to the majority spin.", "The valence top of the majority spin lies 3.71 eV above the other spin's, and the conduction bottom of the majority spin lies 0.93 eV below the other spin's. The two bottoms lie 1.01 eV apart in r²SCAN+U and 0.98 eV apart in r²SCAN.", "By their charge within the atoms' spheres, at the nearest k-points that were calculated, the states at the top are 77% V d and 13% F p, and those at the bottom 79% V d. Those at the other spin's bottom are 82% V d. In these runs r²SCAN's own gap is 0.74 eV. The electrons' permittivity ε∞, in the RPA on r²SCAN's orbitals, is 4.6 on the finest mesh. The quasiparticles' weights Z are 0.57 at the top and 0.52 at the bottom.", "Convergence: meshes of 8 and 12 k-points, with the screening and the empty bands cut off at 100 eV, put the two edge states 1.71 eV apart. Extrapolating the mesh changes that by 0.00 eV, and extrapolating the basis by +0.03 eV. These steps are numerical, and only their sum is G₀W₀'s gap. The basis's effect was found on a coarse mesh, with cutoffs of up to 400 eV, and carried to these states by a fit on their orbitals. The gap's numerical error is about ±0.10 eV, mostly from the basis. The error of the conduction bottoms' distance is about ±0.10 eV.", "With spin–orbit coupling and the spins along c, the gap is 1.73 eV and the two spins' conduction bottoms lie 0.94 eV apart. The shifts are those of like states in self-consistent r²SCAN+U, at the edges' k-points and others near them in energy. That run has a U of 4 eV, starts from the collinear filling of the d orbitals, and tries no other.", "With a weight Z as low as 0.52 the one-step correction is unreliable, which the numerical error doesn't cover.", "The main G₀W₀ runs broaden the response by 0.1 eV, on 512 frequencies, and find the self-energy by VASP's spectral method, with their GW step on an unpatched build. Those for the basis's effect, of which only the differences are used, broaden it by 0.4 eV, on 128, without that method. The numerical error has no term for either broadening, which can leave the gap too wide where the starting gap is narrow.", "The numerical error leaves out that of the integral over frequency in the basis's runs, which is least accurate for empty d levels."]}, "run_times": {"this_property": ["Our DFT code, r²SCAN+U single point with band energies (8 atoms, 384 k-points, bands at 4 k-points, spin-polarised): 17 s on 16 vCPUs (AMD EPYC)."]}}